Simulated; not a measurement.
{"formula": "TiNbTe4", "space_group": "P2/m", "property": "one free layer's structure and bands, and the energy to peel it off the crystal", "method": {"name": "r²SCAN+rVV10", "program": "dft", "known_error": "In our tests its exfoliation energies lay within the wide scatter of measurements for three crystals and 35% under the one measurement for a fourth, and of gapless layers only graphene has been compared, whose work function it put 0.3 eV too low."}, "notes": ["The layer's values leave out spin–orbit coupling.", "The shortest contact between the crystal's layers is Te–Te.", "The layer was relaxed with about 14 Å of vacuum between its images, keeping its symmetry, and wasn't tested for distortions or unstable vibrations. Its cell is converged to about 0.3% by its stress, with any steps made between relaxations in fixed cells.", "The space group and the ground state are the bulk crystal's, as are the sizes of the errors in the later notes, though their warnings about the method hold for the layer too."], "structure": {"free_layer": {"layer_group_in_its_standard_setting": "p2/m11", "cell": {"a": 3.725, "b": 6.452, "gamma": 90.0}, "columns": ["element", "x", "y", "height_Å"], "atoms": [["Ti", 0.0, 0.0, 0.0], ["Nb", 0.5, 0.5, 0.0], ["Te", 0.0, 0.3287, -1.778], ["Te", 0.5, 0.8373, -1.755], ["Te", 0.5, 0.1627, 1.755], ["Te", 0.0, 0.6713, 1.778]], "relaxed_in": "r²SCAN+rVV10"}, "bulk_crystal": {"cell": {"a": 6.474, "b": 3.734, "c": 6.759, "beta": 89.93}, "sites": [["Ti", "1a", 0, 0, 0], ["Nb", "1e", 0.5, 0.5, 0], ["Te", "2m", 0.3297, 0, 0.7376], ["Te", "2n", 0.1627, 0.5, 0.2579]], "relaxed_in": "r²SCAN+rVV10", "starting_structure": "a calculated one from the Alexandria database"}}, "values": {"exfoliation_energy_meV_per_Å2": 23.6, "exfoliation_energy_meV_per_atom": 95, "layer_band_gap_eV": 0.0, "layer_states_at_fermi_level_per_eV_per_atom": 0.56, "layer_work_function_eV": 4.76, "layer_magnetic_order": "none", "layer_thickness_between_outermost_nuclei_Å": 3.56, "layer_strain_when_freed_percent": {"least": -0.3, "greatest": -0.2}, "layer_spacing_in_the_crystal_Å": 6.76, "shortest_contact_between_layers_Å": 3.89}, "ground_state": {"method": "r²SCAN+rVV10", "program": "dft", "energy_above_hull_meV_per_atom": 26, "magnetic_order": "none"}, "run_times": {"this_property": ["r²SCAN+rVV10 single point, 10 runs (6 atoms): from 15 s (135 k-points, spin-polarised, cell with vacuum) to 25 s (1,350 k-points) on 16 vCPUs (AMD EPYC), summing to 3.1 min.", "r²SCAN+rVV10 single point, 2 runs (6 atoms, 135 k-points, cell with vacuum): 20 to 21 s each on 4 vCPUs (AMD EPYC).", "r²SCAN+rVV10 relaxation in a fixed cell, 4 runs (6 atoms, 135 k-points, cell with vacuum): from 9 s to 12 s (both of those: 4 steps) on 16 vCPUs (AMD EPYC), summing to 41 s.", "r²SCAN+rVV10 single point with band energies (6 atoms, 135 k-points, bands at 176 k-points, cell with vacuum): 10 s on 16 vCPUs (AMD EPYC).", "Together these used 66 vCPU-minutes."]}}